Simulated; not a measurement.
{"formula": "BiBO3", "space_group": "R-3c", "property": "relaxed structure and formation energy", "method": {"name": "r²SCAN", "program": "dft", "known_error": "On oxides and halides in our tests, it missed measured formation enthalpies by 0.07 eV per atom and volumes by 1% on average. Its competing phases and elements may have used any of our builds. Put on one zero, their energies agreed within 0.13 meV per atom in nine of ten, but about one magnetic run in fifty ended in another state."}, "notes": ["A learned potential took the relaxation's first steps, and DFT finished it. No distortion of lower symmetry was looked for, except any that an order of spins or orbitals brings, so the crystal may be unstable against one.", "The values with spin–orbit coupling rest on a further run, with no atom moved. All the others leave it out. In our tests on four compounds of Pb, formation energies lay 0.12 eV per atom below measured enthalpies on average without the coupling, and 0.03 below with it.", "The hull is built from a list of measured and predicted phases of these elements, in the same method. Most of those were relaxed by a learned potential and then loosely by DFT, which in a few left the potential's cell as it was.", "Without spin–orbit coupling, which lowers free atoms of Tl, Pb, Bi and Po, the cohesive energy is too high.", "The formation energy is relative to rhombohedral Bi, α-rhombohedral B and O₂ molecules.", "With spin–orbit coupling a gap in r²SCAN is usually too narrow, so it needn't be nearer the real one than the gap without."], "values": {"formation_energy_eV_per_atom": -1.967, "energy_above_hull_meV_per_atom": 17, "cohesive_energy_eV_per_atom": 5.37, "band_gap_eV": 3.01, "gap_is_direct": false, "least_direct_gap_eV": 3.78, "density_g_per_cm3": 6.82, "volume_Å3_per_atom": 13.04, "magnetic_order": "none", "formation_energy_with_spin_orbit_eV_per_atom": -1.859, "band_gap_with_spin_orbit_eV": 2.32, "least_direct_gap_with_spin_orbit_eV": 2.32, "dimensions_of_bonding": 3, "is_polar": false, "nearest_neighbours_Å": {"B–O": 1.38, "Bi–O": 2.37}, "neighbours": {"Bi": "6 O at 2.37 Å [BiO₆ octahedron]", "B": "3 O at 1.38 Å", "O": "1 B at 1.38 Å and 2 Bi at 2.37 Å"}, "lowest_mixture_of_other_formulas": [{"formula": "Bi3B5O12", "space_group": "Pnma", "share_of_atoms": 0.571, "formation_energy_eV_per_atom": -2.15, "structure_is_from": "the Materials Project"}, {"formula": "Bi4O3(BO3)2", "space_group": "P2_1/c", "share_of_atoms": 0.429, "formation_energy_eV_per_atom": -1.764, "structure_is_from": "the Materials Project"}], "energy_above_that_mixture_meV_per_atom": 17}, "measured": ["Measured on BiBO3 (P21/c): volume 13.07 Å³/atom (diffraction)."], "structure": {"cell": {"a": 5.116, "c": 17.255}, "sites": [["Bi", "6b", 0, 0, 0], ["B", "6a", 0, 0, 0.25], ["O", "18e", 0.2696, 0, 0.25]], "relaxed_in": "r²SCAN", "before_relaxation": {"source": "a calculated one from the Open Quantum Materials Database", "space_group": "R-3c", "cell": {"a": 5.167, "c": 16.632}, "sites": [["Bi", "6b", 0, 0, 0], ["B", "6a", 0, 0, 0.25], ["O", "18e", 0.2676, 0, 0.25]]}}, "notes_on_the_results": {"notes": ["Through its 6 O, Bi shares corners with 6 Bi (Bi–O–Bi 120°) and 6 B. Through its 3 O, B shares corners with 6 Bi.", "Another structure of this formula, a measured one (COD 7209481) in space group P2_1/c, lies 17 meV per atom below the crystal. That structure has a formation energy of −1.985 eV per atom and 13.1 Å³ per atom, and is listed with 20 atoms in its primitive cell. On its own mesh of k-points, that structure's gap is 3.7 eV in r²SCAN.", "No moments survive from a start with parallel spins.", "The band gap is indirect, from Γ to the zone-boundary point k = (0, 0.5, 1). The least direct gap lies at Γ. Here k is in the reciprocal axes of the conventional cell.", "Without spin–orbit coupling, a wide gap in r²SCAN of an oxide of Bi is typically within about 10% of the measured edge of absorption."]}, "run_times": {"relaxation_and_ground_state": ["The learned potential PET-MAD, first guess at the structure, which DFT may not use (10 atoms): 15 s on 4 vCPUs (AMD EPYC).", "r²SCAN single point, 3 runs (10 atoms): from 5 s (4×4×4 k-mesh) to 11 s (320 k-points) on 4 vCPUs (AMD EPYC), summing to 23 s.", "r²SCAN relaxation (10 atoms, 108 k-points, 5 steps): 10 s on 4 vCPUs (AMD EPYC).", "r²SCAN single point with band energies, 2 runs (10 atoms, 108 k-points): 8 s (bands at 19 k-points) and 10 s (bands at 65 k-points) on 4 vCPUs (AMD EPYC).", "r²SCAN+SOC single point with band energies (10 atoms, 4×4×4 k-mesh, bands at 10 k-points): 11 s on 4 vCPUs (AMD EPYC).", "r²SCAN+SOC single point with band energies (10 atoms, 4×4×4 k-mesh, with a search for the band edges over many further k-points): 6 s on 16 vCPUs (AMD EPYC).", "Together these used 6.7 vCPU-minutes."]}}